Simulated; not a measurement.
{"formula": "Ag8In2Ga3", "space_group": "P2/m", "property": "relaxed structure and formation energy", "method": {"name": "r²SCAN", "program": "dft", "known_error": "On alloys and other crystals with few anions or none in our tests, it missed measured formation enthalpies by 0.05 eV per atom and volumes by 1.5% on average. Its competing phases and elements may have used any of our builds. Put on one zero, their energies agreed within 0.13 meV per atom in nine of ten, but about one magnetic run in fifty ended in another state."}, "notes": ["A learned potential took the relaxation's first steps, and DFT finished it. No distortion of lower symmetry was looked for, except any that an order of spins or orbitals brings, so the crystal may be unstable against one.", "The hull is built from a list of measured and predicted phases of these elements, in the same method. Most of those were relaxed by a learned potential and then loosely by DFT, which in a few left the potential's cell as it was.", "In our tests the cohesive energies of 22 transition metals missed by 0.4 eV per atom on average, and a compound carries its elements' errors in proportion.", "The states at the Fermi level are averaged over about 0.1 eV.", "A label such as Ag1 counts that element's sites, in the structure's order.", "The formation energy is relative to fcc Ag, tetragonal In and α-Ga.", "Our list of phases has no other structure of this formula, so none was compared."], "structure": {"cell": {"a": 9.471, "b": 3.042, "c": 9.512, "beta": 118.97}, "sites": [["Ag", "2m", 0.2138, 0, 0.3129], ["Ag", "2m", 0.3444, 0, 0.8639], ["Ag", "2n", 0.1711, 0.5, 0.5548], ["Ag", "2n", 0.2898, 0.5, 0.0891], ["In", "2m", 0.4661, 0, 0.6432], ["Ga", "1a", 0, 0, 0], ["Ga", "2n", 0.0588, 0.5, 0.766]], "relaxed_in": "r²SCAN", "before_relaxation": {"source": "a calculated one from the Alexandria database", "space_group": "P2/m", "cell": {"a": 9.456, "b": 3.062, "c": 9.74, "beta": 118.61}, "sites": [["Ag", "2m", 0.2101, 0, 0.3071], ["Ag", "2m", 0.3493, 0, 0.8596], ["Ag", "2n", 0.1698, 0.5, 0.5508], ["Ag", "2n", 0.2991, 0.5, 0.0887], ["In", "2m", 0.4641, 0, 0.6351], ["Ga", "1a", 0, 0, 0], ["Ga", "2n", 0.0639, 0.5, 0.766]]}}, "values": {"formation_energy_eV_per_atom": 0.032, "energy_above_hull_meV_per_atom": 68, "cohesive_energy_eV_per_atom": 2.76, "band_gap_eV": 0.0, "states_at_fermi_level_per_eV_per_atom": 0.29, "unenhanced_sommerfeld_coefficient_mJ_per_K2_per_mol_of_atoms": 0.68, "density_g_per_cm3": 9.02, "volume_Å3_per_atom": 18.44, "magnetic_order": "none", "dimensions_of_bonding": 3, "is_polar": false, "nearest_neighbours_Å": {"Ag–Ga": 2.67, "Ag–Ag": 2.83, "Ag–In": 2.84}, "neighbours": {"Ag1": "3 Ga (1 at 2.67 and 2 at 2.77 Å), 2 In at 2.85 and 2.88 Å and 6 Ag (2 at 2.95, 2 at 2.97 and 2 at 3.04 Å)", "Ag2": "9 Ag (7 at 2.83 to 3.04 and 2 at 3.61 Å), 2 Ga at 2.84 Å and 1 In at 2.84 Å", "Ag3": "2 Ga at 2.69 and 2.76 Å, 7 Ag at 2.88 to 3.04 Å and 2 In at 2.92 Å", "Ag4": "3 Ga (1 at 2.78 and 2 at 2.88 Å), 8 Ag (6 at 2.87 to 3.04 and 2 at 3.61 Å) and 2 In at 2.91 Å", "In": "7 Ag at 2.84 to 2.92 Å and 3 In (2 at 3.04 and 1 at 3.09 Å)", "Ga1": "6 Ag (2 at 2.67 and 4 at 2.88 Å) and 6 Ga (4 at 2.96 and 2 at 3.04 Å) [cuboctahedron]", "Ga2": "7 Ag at 2.69 to 2.84 Å and 4 Ga (2 at 2.96 and 2 at 3.04 Å)"}, "lowest_mixture_of_other_formulas": [{"formula": "Ag3In", "space_group": "Pmmn", "share_of_atoms": 0.615, "formation_energy_eV_per_atom": -0.054, "structure_is_by_analogy": true}, {"formula": "Ag3Ga", "space_group": "R3", "share_of_atoms": 0.205, "formation_energy_eV_per_atom": -0.014, "structure_is_by_analogy": true}, {"formula": "Ga", "share_of_atoms": 0.179}], "energy_above_that_mixture_meV_per_atom": 68}, "notes_on_the_results": {"notes": ["No lower state came from starting with parallel spins."]}, "run_times": {"relaxation_and_ground_state": ["The learned potential PET-MAD, first guess at the structure, which DFT may not use (13 atoms): 10 s on 4 vCPUs (AMD EPYC).", "r²SCAN single point, 2 runs (13 atoms): 20 s (144 k-points, light settings) and 28 s (40 k-points, spin-polarised) on 4 vCPUs (Intel Xeon).", "r²SCAN single point, 3 runs (13 atoms): from 14 s to 19 s (both of those: 144 k-points, spin-polarised, light settings) on 16 vCPUs (Intel Xeon), summing to 50 s.", "r²SCAN relaxation, 2 runs (13 atoms, 5 steps): 25 s (180 k-points) and 67 s (336 k-points) on 16 vCPUs (Intel Xeon).", "r²SCAN single point with band energies (13 atoms, 210 k-points, bands at 262 k-points): 31 s on 16 vCPUs (Intel Xeon).", "Together these used 50 vCPU-minutes."]}}